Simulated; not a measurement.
{"formula": "PbCl2", "space_group": "Pnma", "property": "an insulator's optical gap, which is its quasiparticle gap less the exciton's binding", "method": {"name": "G₀W₀ with the Bethe–Salpeter equation, starting from the crystal as relaxed in r²SCAN+rVV10", "program": "dft", "as_run": ["Optical gap by G₀W₀ and the Bethe–Salpeter equation, in the DFT code, from r²SCAN's states on its structure from r²SCAN+rVV10. Spin–orbit coupling, phonons and the ions' screening are left out."], "by_quantity": ["optical gap: G₀W₀ and the Bethe–Salpeter equation, for the lowest exciton, which may be dark or indirect; estimated for the indirect exciton, with the direct one at 5.35 eV"], "in_general": "The lowest singlet exciton's binding energy is taken off G₀W₀'s gap from r²SCAN, which copper can make 1 eV too low. Spin–orbit coupling, phonons and the ions' screening are left out. The result missed 45 measured optical gaps above 3 eV by 0.4 eV on average, against HSE06's 0.8. It was 0.3 eV too high in d⁰ and f⁰ oxides under 5 eV, probably partly because our basis is incomplete, and averaged 0.3 too low above 5 eV. The DFT code calculates the quasiparticle levels and solves the equation. Our own scripts extrapolate both in k-points and basis, subtract the binding from the gap, and use the Wannier–Mott formula for an exciton that is too wide.", "caveats": ["No parameter was fitted to measurement, but r²SCAN is G₀W₀'s usual start here because it came nearest to measured gaps in tests, which may have included this crystal."]}, "notes": ["Optical gap by G₀W₀ and the Bethe–Salpeter equation, in the DFT code, from r²SCAN's states on its structure from r²SCAN+rVV10. Spin–orbit coupling, phonons and the ions' screening are left out."], "values": {"optical_gap_by_G₀W₀_and_the_Bethe–Salpeter_equation_in_eV": "5.23 (estimated for the indirect exciton, with the direct one at 5.35 eV)", "energy_of_the_lowest_direct_exciton_by_G₀W₀_and_the_Bethe–Salpeter_equation_in_eV": 5.35, "excess_of_the_least_direct_gap_over_the_band_gap_by_G₀W₀_before_the_exciton_in_eV": 0.11, "binding_energy_of_the_exciton_that_the_optical_gap_counts_in_eV": 0.41, "band_gap_by_G₀W₀_before_the_exciton_in_eV": 5.64, "is_found_to_have_a_dark_or_weak_lowest_exciton_with_no_bright_line_within_0.4_eV_(counted_as_no_if_its_brightness_isn't_calculated)": false}, "structure": {"cell": {"a": 7.565, "b": 4.52, "c": 9.05}, "sites": [["Pb", "4c", 0.2382, 0.25, 0.0966], ["Cl", "4c", 0.0208, 0.25, 0.8382], ["Cl", "4c", 0.1422, 0.25, 0.4247]], "relaxed_in": "r²SCAN+rVV10", "starting_structure": "a measured one from the Crystallography Open Database"}, "notes_on_the_results": {"notes": ["Band gap by G₀W₀: 5.64 eV, indirect, from the zone-boundary point k = (0, 0.5, 0) to a point near k = (0.36, 0.26, 0.02). The least direct gap is 5.76 eV, at a point near k = (0.33, 0.31, 0). Here k is in the reciprocal axes of the conventional cell.", "On r²SCAN's bands, all moved by one shift, the equation binds the lowest singlet exciton by 0.44 eV below the least direct gap, with an electronic permittivity of 4.26 in the random-phase approximation, after numerical corrections to the 0.43 and 0.42 eV that meshes of 32 and 64 k-points give. On G₀W₀'s own levels, by a run on a coarse mesh, that becomes 0.41 eV.", "The lowest singlet is bright.", "Optical gap: 5.23 eV, with a numerical error of about 0.07 eV. That is an estimate of the indirect exciton's energy. Only the direct exciton is calculated, which lies at 5.35 eV, and the indirect one is taken to be bound as strongly. A compact exciton gains less from an indirect gap, so the real edge may lie somewhat higher. Light makes an indirect exciton only with a phonon, so absorption begins weakly.", "Spin–orbit coupling narrows r²SCAN's gap by 0.72 eV, which isn't included."], "on_the_method": {"caveats": ["Optical gap: 5.23 eV, with a numerical error of about 0.07 eV. That is an estimate of the indirect exciton's energy."], "uncertainty_of_the_calculation": {"optical gap": "0.07 eV"}}}, "run_times": {"this_calculation": ["G₀W₀@r²SCAN quasiparticle energies with their ground state, 4 runs (12 atoms): from 41 s (2 k-points, 759 bands, 100 eV screening cutoff) to 5.5 min (12 k-points, 759 bands, 100 eV screening cutoff) on 4 vCPUs (AMD EPYC), summing to 12 min.", "G₀W₀@r²SCAN quasiparticle energies with their ground state, 2 runs (12 atoms): 2.4 min (18 k-points, 759 bands, 100 eV screening cutoff) and 11 min (2 k-points, 3,018 bands, 260 eV screening cutoff) on 16 vCPUs.", "r²SCAN+rVV10 single point with band energies (12 atoms, 45 k-points, bands at 8 k-points): 11 s on 4 vCPUs (AMD EPYC).", "r²SCAN single point, 2 runs (12 atoms): 5 s (45 k-points) and 18 s (120 k-points) on 4 vCPUs (AMD EPYC).", "r²SCAN single point with band energies, 4 runs (12 atoms): from 5 s (45 k-points, bands at 73 k-points) to 10 s (120 k-points, bands at 53 k-points) on 16 vCPUs, summing to 28 s.", "r²SCAN single point with band energies, 4 runs (12 atoms): from 5 s (45 k-points, bands at 3 k-points) to 14 s (120 k-points, bands at 16 k-points) on 4 vCPUs (AMD EPYC), summing to 43 s.", "r²SCAN DFPT permittivity and Born charges with their ground state (12 atoms, 54 k-points, 96-point k-mesh for the field's response in a reduced basis, 160-point k-mesh for the sum of the electric susceptibility): 63 s on 16 vCPUs (AMD EPYC).", "BSE@r²SCAN singlet and triplet excitons with their ground state and RPA screening, 5 runs (12 atoms): from 16 s (16 k-points, 19 valence and 12 conduction bands, 249 empty bands in the screening, 50 eV screening cutoff) to 4.0 min (64 k-points, 19 valence and 12 conduction bands, 249 empty bands in the screening, 50 eV screening cutoff) on 16 vCPUs, summing to 7.4 min.", "BSE@G₀W₀@r²SCAN singlet exciton with its quasiparticle energies and ground state (12 atoms, 32 k-points, 19 valence and 12 conduction bands, 703 empty bands in the screening, 100 eV screening cutoff): 9.6 min on 16 vCPUs (AMD EPYC).", "r²SCAN+SOC single point with band energies (12 atoms, 45 k-points, with a search for the band edges over many further k-points): 2.6 min on 16 vCPUs (AMD EPYC).", "Together these used 9.9 vCPU-hours."]}}